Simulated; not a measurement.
{"formula": "HfTi2Zn", "space_group": "P4/mmm", "property": "plasma frequency and Fermi velocity", "method": {"name": "r²SCAN", "program": "The DFT code and BoltzTraP2 26.3.1", "known_error": "In our tests on 28 metals, its plasma frequencies missed the measured ones by 13% in the median and were mostly too high, most of all in the magnets Fe and FeSn, at 1.7 and 2.6 times the measured."}, "notes": ["BoltzTraP2 interpolated the bands from 918 irreducible k-points. The sums over the Fermi surface are at 300 K, without spin–orbit coupling. The plasma frequency is Drude's, unscreened. All electrons are taken to have one mean free path λ, which isn't calculated. Correlations that make electrons heavier are left out.", "These are the figures of the magnetic order that is given, and can change much with that order.", "The remaining notes are on the crystal's structure and ground state.", "r²SCAN can give a metal moments that are too large, or that the real one lacks, and can choose the wrong order."], "structure": {"cell": {"a": 4.105, "c": 4.154}, "sites": [["Hf", "1a", 0, 0, 0], ["Ti", "2e", 0, 0.5, 0.5], ["Zn", "1c", 0.5, 0.5, 0]], "relaxed_in": "r²SCAN", "starting_structure": "a calculated one from the Alexandria database"}, "values": {"plasma_frequency_eV": 2.5, "rms_fermi_velocity_1e5_m_per_s": 2.3, "resistivity_times_mean_free_path_1e-16_ohm_m2": 20.7, "lowest_plasma_frequency_eV": 2.18, "highest_plasma_frequency_eV": 3.04, "resistivity_times_mean_free_path_along_best_axis_1e-16_ohm_m2": 15.4, "resistivity_times_mean_free_path_along_worst_axis_1e-16_ohm_m2": 25.0}, "ground_state": {"method": "r²SCAN", "program": "dft", "energy_above_hull_meV_per_atom": 56, "magnetic_order": "antiferromagnetic"}, "notes_on_the_results": {"notes": ["The plasma frequency is 2.18 eV in the ab plane and 3.04 along c, with a root mean square of 2.50. On their own k-mesh, these sums have 0.79 states per eV and atom at the Fermi level.", "The resistivity times λ is 25.0 × 10⁻¹⁶ Ω m² in the ab plane and 15.4 along c, with a harmonic mean of 20.7."]}, "run_times": {"this_property": ["r²SCAN single point with band energies, 7 runs (8 atoms, 1,568 k-points, spin-polarised): from 15 s (bands at 65 k-points) to 51 s (bands at 320 k-points) on 16 vCPUs, summing to 4.0 min.", "BoltzTraP2, band interpolation and Boltzmann transport, 4 runs (8 atoms, 12 bands): from 4 s (65 irreducible k-points) to 11 s (918 irreducible k-points) on 4 vCPUs (Intel Xeon), summing to 25 s.", "Together these used 65 vCPU-minutes."]}}